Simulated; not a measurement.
{"fragment": "SiH3SiH2SiH2", "formula": "Si3H7", "face": "ScSi(010)", "about": "Part of a network of reactions for the thermal atomic layer deposition of ScSi on itself. The slab was cut from the crystal at rev-vdW-DF2's lattice (a = 3.975, b = 9.870, c = 3.658 Å), and is 7.6 Å thick, with its lowest 50% of atoms held and Sc and Si outermost. In rev-vdW-DF2 it had the lowest surface energy of 26 endings of 9 low-index faces that aren't polar, each in its smallest cell, at chemical potentials midway between those of the film's equilibria with its two neighbouring solids. In rev-vdW-DF2's tests of this slab with Cl, CO and an adatom, a finer k-mesh than the energies' moved an energy of adsorption by up to 0.01 eV (0.6%), a wider cell (where the site was the same) by 0.007 eV (0.3%), and more held layers by 0.02 eV (1.1%), where the percentages are of those energies' mean size. Its low work function can bring the program's warning of density in the vacuum, but 7.5 Å more vacuum moved the energies of HN(CH₃)₂, CH₃ and Br by at most 0.001 eV (0.1% of their binding).", "method": "Plane-wave PAW DFT. rev-vdW-DF2 made the structures and vibrations, from starts that learned potentials proposed, and r²SCAN+rVV10, optB88-vdW and RPBE are single points on those structures. optB88-vdW is close kin to rev-vdW-DF2, so their agreement shows little, and RPBE has no dispersion, so it binds large fragments too weakly. A star marks what is adsorbed. Each fragment is alone in its cell on a clean face, where a film that grows is crowded and rough. Energies are electronic, with no zero-point energy unless they say so. The slab is Sc32Si32, with its lowest 32 atoms held, in a cell of 1.16 nm² by 25 Å, with a dipole correction. Its k-mesh is 2×2 shifted for structures and 3×3 for energies, which are extrapolated from a Gaussian smearing of 0.2 eV. Each energy had a search for lower electronic states. rev-vdW-DF2's also tested for a magnet, and the other methods have spin only where it found one. Free molecules and solids were relaxed in rev-vdW-DF2 too, in cells and meshes of their own, and each method has one cutoff for them and the slab. Atoms count as bonded within 1.22 times the sum of their covalent radii plus 0.1 Å, and hollows of different stacking aren't told apart. Wavenumbers are with the slab held still, so by the reduced mass the stretch of a bond to one of its atoms is too low, by up to about half where that atom is much the lighter.", "search": "The learned potential PET-MAD relaxed 112 starts, which were made by docking it at random sites. It then tried 64 changes to the lowest. Another learned potential relaxed 144 more starts. DFT relaxed 6 of the proposed structures. Its state came from none of those searches' starts, but from a second search or a saddle's descent.", "known_errors": ["Against 9 binding energies of H, O and small molecules on Ru, Rh and Ir, derived from measurements, the mean absolute error was 0.33 eV (29% of the mean size) in rev-vdW-DF2, 0.49 (43%) in r²SCAN+rVV10, 0.33 (29%) in optB88-vdW and 0.29 (25%) in RPBE. In rev-vdW-DF2, all of them were too strong. RPBE's error is mostly that of NH₃ and two alkanes, which it binds too weakly or not at all. In rev-vdW-DF2, 7 differences between them of over 0.2 eV (0.61 on average) were 25% off, and 100% had the right sign. So rev-vdW-DF2 missed our pass mark (0.2 eV and 25%, with differences under 50% off and 85% right in sign). Trends between faces are barely tested. No measured case had a halogen, a precursor or a large ligand, or was on Mo or a compound.", "A random 75 early fragments were searched again, about three times as hard and from another seed. In rev-vdW-DF2 that found a state over 0.1 eV lower (3% of a mean formation energy) in 6 of them, by at most 0.8 eV. The larger ones among them had had about 50 to 65 starts on PET-MAD, where later ones have 112."], "first_starts_that_became_something_else_on_PET-MAD": {"SiH2SiH2SiH2* + H*": 5, "cyclo[SiH2SiH2SiH3]*": 2, "SiH2SiH2* + SiH3*": 1, "SiH3SiH2* + SiH* + H*": 1, "others": 1}, "formation_energy_eV": {"reaction": "3 SiH4(g) → SiH3SiH2SiH2* + 2.5 H2(g)", "rev-vdW-DF2": -2.04, "r²SCAN+rVV10": -2.02, "optB88-vdW": -1.95, "RPBE": -0.78, "range": "1.26 eV, 74% of their mean size (0.09 eV without RPBE)", "signs": "agree"}, "in_rev-vdW-DF2": {"bonded": "Si to 2 Sc and 1 Si; H to 1 Sc (×4); Si to 2 Sc (×2)", "bonds_to_the_slab_Å": {"Si1–Si(s)": [2.38], "Si1–Sc(s)": [2.74, 2.78], "H3–Sc(s)": [2.06], "Si4–Sc(s)": [2.83, 3.12], "H6–Sc(s)": [2.08], "Si7–Sc(s)": [3.03, 3.12], "H8–Sc(s)": [2.08], "H10–Sc(s)": [2.07]}, "own_bonds_Å": {"Si1–H2": 1.53, "Si1–H3": 1.61, "Si1–Si4": 2.9, "Si4–H5": 1.52, "Si4–H6": 1.58, "Si4–Si7": 2.37, "Si7–H8": 1.55, "Si7–H9": 1.51, "Si7–H10": 1.58}, "bader_charge_e": -1.52, "bader_charges_e": {"Si1": 0.77, "Si4": 0.96, "Si7": 1.5}, "work_function_eV": {"clean": 2.93, "with_it": 3.84}, "d_band_centre_of_the_bonded_atoms_when_clean_eV": 1.38, "largest_move_of_a_slab_atom_Å": 0.22, "wavenumbers_cm-1": "91 120 140 145 166 188 191 270 347 385 397 426 469 504 559 617 634 636 679 1038 1062 1115 1119 1470 1647 1673 1816 1930 1965 2063", "poses_and_their_eV_above_it_on_the_structures_mesh": [["Si to 2 Sc and 1 Si; H to 1 Sc (×4); Si to 2 Sc (×2)", 0.0], ["Si to 2 Sc (×2); H to 1 Sc (×3)", 0.07], ["Si to 2 Sc; H to 1 Sc (×4); Si to 1 Sc; Si to 2 Sc and 1 Si", 0.15], ["Si to 2 Sc; Si to 1 Sc; H to 1 Sc (×3); Si to 2 Sc and 1 Si; H to 2 Sc", 0.22], ["Si to 2 Sc; H to 1 Sc (×3); Si to 1 Sc", 0.25], ["Si to 2 Sc; Si to 1 Sc; H to 1 Sc (×2); Si to 3 Sc and 1 Si; H to 2 Sc", 0.3]], "structure_Å": "Si1 0.00 0.00 1.67; H2 -1.13 0.77 2.35; H3 -0.69 -1.44 1.87; Si4 1.63 2.33 2.27; H5 1.24 2.02 3.71; H6 0.33 3.20 2.01; Si7 3.05 4.22 2.43; H8 4.51 3.87 2.03; H9 3.38 4.57 3.86; H10 2.69 5.70 2.03; Si(s) -0.33 0.47 -0.63; Sc(s) 2.29 0.52 0.19; Sc(s) -0.10 -2.21 0.05; Sc(s) -0.46 3.13 0.09; Sc(s) 2.01 5.82 0.08; Sc(s) 4.85 3.20 0.09"}, "run_times": ["a search for a fragment's poses with the learned potential PET-MAD (74 atoms): 299 s on 16 vCPUs (AMD EPYC).", "relaxations with a learned potential, and not DFT (74 atoms): 13 s on one shared H100.", "rev-vdW-DF2 relaxation of a slab, 7 runs (64 to 74 atoms): 56 to 249 s each on 16 vCPUs (AMD EPYC, Intel Xeon).", "rev-vdW-DF2 single point on a slab, with a search for lower electronic states, 4 runs (64 to 74 atoms): 26 to 695 s each on 16 vCPUs (AMD EPYC, Intel Xeon).", "r²SCAN+rVV10 single point on a slab, with a search for lower electronic states, 2 runs (64 to 74 atoms): 99 to 107 s each on 16 vCPUs (AMD EPYC).", "optB88-vdW single point on a slab, with a search for lower electronic states, 2 runs (64 to 74 atoms): 34 to 86 s each on 16 vCPUs (AMD EPYC, Intel Xeon).", "RPBE single point on a slab, with a search for lower electronic states, 2 runs (64 to 74 atoms): 29 to 48 s each on 16 vCPUs (AMD EPYC, Intel Xeon).", "rev-vdW-DF2 force constants of an adsorbate by finite differences in the DFT code, 2 runs (74 atoms): 231 to 673 s each on 16 vCPUs (AMD EPYC, Intel Xeon)."]}